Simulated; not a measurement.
{"formula": "ThIBr3", "space_group": "C2/m", "property": "band gap", "method": {"name": "HSE06, without phonons or spin–orbit coupling, but for the values that name the coupling", "program": "dft", "known_error": "In our tests on 150 semiconductors to which it gave 1 to 4 eV, HSE06 missed the measured gap by 0.3 eV on average, and was up to about 1 eV too narrow in ionic ones."}, "notes": ["The change that spin–orbit coupling makes to the gap is from HSE06 made self-consistent with it.", "In our tests on 16 gaps under 4 eV, HSE06 with the coupling was 0.2 eV narrower than measured on average, and it can be 1 eV narrower in an ionic crystal.", "Coordinates of k are in the reciprocal axes of the conventional cell."], "values": {"band_gap_eV": 3.89, "gap_type": "indirect", "valence_top_at": "zone-boundary point k = (0, 0, 0.5)", "conduction_bottom_at": "zone-boundary point k = (1, 0, −0.5)", "least_direct_gap_eV": 4.1, "least_direct_gap_at": "zone-boundary point k = (0, 0, 0.5)", "band_gap_with_spin_orbit_eV": 3.72, "least_direct_gap_with_spin_orbit_eV": 3.94}, "structure": {"cell": {"a": 11.595, "b": 8.987, "c": 7.436, "beta": 96.93}, "sites": [["Th", "4i", 0.2016, 0, 0.4307], ["I", "4i", 0.0643, 0, 0.7699], ["Br", "4i", 0.3362, 0, 0.1558], ["Br", "8j", 0.1358, 0.3096, 0.3368]], "relaxed_in": "r²SCAN+rVV10", "starting_structure": "a calculated one, made by putting other elements into a structure from the Materials Project or the Crystallography Open Database and relaxing it with the learned potential PET-OMat"}, "ground_state": {"method": "r²SCAN+rVV10", "program": "dft", "energy_above_hull_meV_per_atom": 41, "band_gap_eV": 3.18, "band_gap_with_spin_orbit_eV": 3.04, "magnetic_order": "none"}, "run_times": {"this_property": ["HSE06 single point with band energies, 2 runs (10 atoms): 9 s (12 k-points, bands at 2 k-points) and 15 s (18 k-points, bands at 5 k-points) on 16 vCPUs.", "HSE06+SOC single point with band energies (10 atoms, 12 k-points, bands at 2 k-points): 53 s on 16 vCPUs (AMD EPYC).", "Together these used 21 vCPU-minutes."]}}